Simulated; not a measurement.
{"formula": "Hf2ON2", "space_group": "P1", "property": "spin–orbit splittings at the band edges", "method": {"name": "r²SCAN with spin–orbit coupling", "program": "dft", "known_error": "In our tests on 11 semiconductors with no atom heavier than tellurium, r²SCAN's split-off energies were typically 5% under the measured ones (in Carrier and Wei, arXiv:cond-mat/0403409), while its gaps are usually too narrow, and its spin splittings have had only one test against measurement (Sakano et al., arXiv:1205.3005)."}, "notes": ["The bands, and so the gap, were made self-consistent with spin–orbit coupling, with no atom moved.", "Coordinates of k are in the reciprocal axes of the conventional cell.", "The remaining notes are on the crystal's structure and ground state.", "The gap in r²SCAN is typically 20 to 30% too narrow, by our tests."], "structure": {"cell": {"a": 8.683, "b": 8.696, "c": 8.703, "alpha": 109.38, "beta": 109.34, "gamma": 109.37}, "sites": [["Hf", "1a", 0, 0, 0], ["Hf", "1a", 0.0035, 0.5029, 0.5039], ["Hf", "1a", 0.0386, 0.246, 0.7152], ["Hf", "1a", 0.21, 0.4502, 0.1687], ["Hf", "1a", 0.2332, 0.207, 0.4562], ["Hf", "1a", 0.2642, 0.7167, 0.9691], ["Hf", "1a", 0.2879, 0.9674, 0.7485], ["Hf", "1a", 0.475, 0.1904, 0.22], ["Hf", "1a", 0.4995, 0.4261, 0.9334], ["Hf", "1a", 0.505, 0.9328, 0.4344], ["Hf", "1a", 0.5365, 0.7575, 0.7179], ["Hf", "1a", 0.7178, 0.4742, 0.6843], ["Hf", "1a", 0.7452, 0.2197, 0.9574], ["Hf", "1a", 0.7624, 0.717, 0.4681], ["Hf", "1a", 0.7809, 0.9653, 0.2592], ["Hf", "1a", 0.9566, 0.686, 0.2146], ["O", "1a", 0.1987, 0.9378, 0.9507], ["O", "1a", 0.2172, 0.7242, 0.2087], ["O", "1a", 0.4714, 0.6713, 0.4339], ["O", "1a", 0.4772, 0.4851, 0.6981], ["O", "1a", 0.4902, 0.1814, 0.4843], ["O", "1a", 0.736, 0.9758, 0.001], ["O", "1a", 0.9803, 0.4848, 0.7438], ["O", "1a", 0.9907, 0.4447, 0.2402], ["N", "1a", 0.0108, 0.252, 0.454], ["N", "1a", 0.0243, 0.7604, 0.4989], ["N", "1a", 0.0244, 0.9423, 0.2254], ["N", "1a", 0.2388, 0.1707, 0.6915], ["N", "1a", 0.2699, 0.2654, 0.2423], ["N", "1a", 0.2894, 0.7023, 0.7342], ["N", "1a", 0.2945, 0.4906, 0.9791], ["N", "1a", 0.5153, 0.9892, 0.6949], ["N", "1a", 0.5183, 0.9548, 0.1928], ["N", "1a", 0.5222, 0.2261, 0.0124], ["N", "1a", 0.702, 0.6805, 0.1949], ["N", "1a", 0.7207, 0.4415, 0.4269], ["N", "1a", 0.7636, 0.4537, 0.9298], ["N", "1a", 0.7805, 0.9877, 0.5145], ["N", "1a", 0.7932, 0.7495, 0.7421], ["N", "1a", 0.9756, 0.2032, 0.9241]], "relaxed_in": "r²SCAN", "starting_structure": "a calculated one from the Materials Project"}, "values": {"r²SCAN_gap_without_the_coupling_eV": 2.46, "r²SCAN_gap_with_the_coupling_eV": 2.45, "valence_top_at": "near k = (−0.25, 0.29, 0.25)", "conduction_bottom_at": "Γ", "valence_spin_splitting_meV": 16, "conduction_spin_splitting_meV": 0, "conduction_spin_splitting_coefficient_α_eV_Å": "under 0.05"}, "ground_state": {"method": "r²SCAN", "program": "dft", "energy_above_hull_meV_per_atom": 0, "magnetic_order": "none"}, "notes_on_the_results": {"notes": ["Without the coupling, neither edge is a threefold level that lies clear of the other bands, so no split-off energy is given.", "Spins at the valence edge: the band's two branches lie 16 meV apart, with their spins roughly along [1 2 3]. The edge is a valley away from the k-points at which time reversal makes them meet, so it has no linear coefficient. Of such points the band comes nearest to the edge at the zone-boundary point k = (−0.5, 0.5, 0.5), 31 meV lower, near which its branches part by 2αk, with α of 0.16 eV Å roughly along [2 −1 −2], 0.09 roughly along [2 0 3], and next to nothing at right angles to both.", "Spins at the conduction edge: the band's two branches lie within 1 meV of each other. Near Γ they have no splitting that is linear in k, or one with a coefficient under 0.05 eV Å. The fit gives about 0.045, which is too small to be resolved here."]}, "run_times": {"this_property": ["r²SCAN+SOC single point with band energies (40 atoms, 3×3×3 k-mesh, with a search for the band edges over many further k-points): 5.5 min on 16 vCPUs (AMD EPYC)."]}}